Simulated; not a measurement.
{"formula": "CdF2", "space_group": "Fm-3m", "property": "the elastic constants, and the bulk, shear and Young's moduli", "method": {"name": "small strains, starting from the crystal as relaxed in r²SCAN+D3", "program": "our DFT code", "run_in": "r²SCAN+D3", "as_run": ["Our DFT code strained the relaxed crystal, in r²SCAN+D3."], "in_general": "The cell is strained slightly along each independent direction, its atoms are relaxed, and the elastic constants are read from the stresses, in the ground state's own method and magnetic order. The moduli are Hill's means for a dense polycrystal at 0 K. They say how a perfect crystal gives at first, and nothing of when it yields or breaks. Our DFT code, VASP or ABINIT gives the forces and stresses, and our own scripts fit the constants to them. Outside our DFT code they also relax the atoms, and they correct VASP's stress for its cutoff."}, "notes": ["Our DFT code strained the relaxed crystal, in r²SCAN+D3."], "structure": {"cell": {"a": 5.373}, "sites": [["Cd", "4a", 0, 0, 0], ["F", "8c", 0.25, 0.25, 0.25]], "relaxed_in": "r²SCAN+D3", "starting_structure": "a measured one from the Crystallography Open Database"}, "values": {"bulk_modulus_in_GPa": 116, "shear_modulus_in_GPa": 35, "Young's_modulus_in_GPa": 96}, "notes_on_the_results": {"notes": ["Elastic constants in GPa (atoms relaxed under strains of about 1%): C₁₁ = 194, C₁₂ = 76.5, C₄₄ = 24.9.", "A polycrystal, by Hill's mean: bulk modulus 116 GPa, shear modulus 35.4 GPa, Young's modulus 96.4 GPa, Poisson's ratio 0.36."]}, "run_times": {"this_calculation": ["Our DFT code, r²SCAN+D3 relaxation in a fixed cell for the elastic constants, 2 runs (3 atoms, 8×8×8 k-mesh, 3 steps): 5 to 14 s each on 4 vCPUs (Intel Xeon)."]}}